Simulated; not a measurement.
{"formula": "Ca4LaAg5", "space_group": "P4/mmm", "property": "relaxed structure and formation energy", "method": {"name": "r²SCAN", "program": "dft", "known_error": "On alloys and other crystals with few anions or none in our tests, it missed measured formation enthalpies by 0.05 eV per atom and volumes by 1.5% on average. Its competing phases and elements may have used any of our builds. Put on one zero, their energies agreed within 0.13 meV per atom in nine of ten, but about one magnetic run in fifty ended in another state."}, "notes": ["A learned potential took the relaxation's first steps, and DFT finished it. No distortion of lower symmetry was looked for, except any that an order of spins or orbitals brings, so the crystal may be unstable against one.", "The hull is built from a list of measured and predicted phases of these elements, in the same method. Most of those were relaxed by a learned potential and then loosely by DFT, which in a few left the potential's cell as it was.", "In our tests the cohesive energies of 22 transition metals missed by 0.4 eV per atom on average, and a compound carries its elements' errors in proportion.", "The states at the Fermi level are averaged over about 0.1 eV.", "A label such as Ca1 counts that element's sites, in the structure's order.", "The formation energy is relative to fcc Ca, double hcp La and fcc Ag.", "Our list of phases has no other structure of this formula, so none was compared."], "structure": {"cell": {"a": 3.69, "c": 18.767}, "sites": [["Ca", "2g", 0, 0, 0.2048], ["Ca", "2g", 0, 0, 0.4021], ["La", "1a", 0, 0, 0], ["Ag", "1d", 0.5, 0.5, 0.5], ["Ag", "2h", 0.5, 0.5, 0.1054], ["Ag", "2h", 0.5, 0.5, 0.3041]], "relaxed_in": "r²SCAN", "before_relaxation": {"source": "a calculated one from the Alexandria database", "space_group": "P4/mmm", "cell": {"a": 3.747, "c": 18.59}, "sites": [["Ca", "2g", 0, 0, 0.2042], ["Ca", "2g", 0, 0, 0.4021], ["La", "1a", 0, 0, 0], ["Ag", "1d", 0.5, 0.5, 0.5], ["Ag", "2h", 0.5, 0.5, 0.1043], ["Ag", "2h", 0.5, 0.5, 0.3039]]}}, "values": {"formation_energy_eV_per_atom": -0.275, "energy_above_hull_meV_per_atom": 30, "cohesive_energy_eV_per_atom": 2.94, "band_gap_eV": 0.0, "states_at_fermi_level_per_eV_per_atom": 0.8, "unenhanced_sommerfeld_coefficient_mJ_per_K2_per_mol_of_atoms": 1.89, "density_g_per_cm3": 5.45, "volume_Å3_per_atom": 25.55, "magnetic_order": "none", "dimensions_of_bonding": 3, "is_polar": false, "nearest_neighbours_Å": {"Ca–Ag": 3.19, "La–Ag": 3.27}, "neighbours": {"Ca1": "8 Ag at 3.21 Å and 5 Ca (4 at 3.69 and 1 at 3.70 Å)", "Ca2": "8 Ag at 3.19 Å and 6 Ca (1 at 3.68, 4 at 3.69 and 1 at 3.70 Å)", "La": "8 Ag at 3.27 Å and 4 La at 3.69 Å", "Ag1": "8 Ca at 3.19 Å and 6 Ag (2 at 3.68 and 4 at 3.69 Å)", "Ag2": "4 Ca at 3.21 Å, 4 La at 3.27 Å and 5 Ag (4 at 3.69 and 1 at 3.73 Å)", "Ag3": "8 Ca (4 at 3.19 and 4 at 3.21 Å) and 6 Ag (1 at 3.68, 4 at 3.69 and 1 at 3.73 Å)"}, "shortest_distances_of_other_pairs_Å": {"Ca–La": 3.84}, "lowest_mixture_of_other_formulas": [{"formula": "CaAg", "space_group": "Pnma", "share_of_atoms": 0.6, "formation_energy_eV_per_atom": -0.308, "structure_is_by_analogy": true}, {"formula": "CaLaAg2", "space_group": "Fm-3m", "share_of_atoms": 0.4, "formation_energy_eV_per_atom": -0.302, "structure_is_from": "the Materials Project"}], "energy_above_that_mixture_meV_per_atom": 30}, "notes_on_the_results": {"notes": ["The CaAg in the mixture lies 2 meV per atom below a measured form, which is in space group Cmcm (COD 1509163).", "No lower state came from starting with parallel spins."]}, "run_times": {"relaxation_and_ground_state": ["The learned potential PET-MAD, first guess at the structure, which DFT may not use (10 atoms): 10 s on 4 vCPUs (AMD EPYC).", "r²SCAN single point, 5 runs (10 atoms): from 11 s (128 k-points, light settings) to 22 s (507 k-points) on 4 vCPUs (AMD EPYC), summing to 89 s.", "r²SCAN relaxation (10 atoms, 144 k-points, 5 steps): 29 s on 4 vCPUs (AMD EPYC).", "r²SCAN relaxation (10 atoms, 507 k-points, 6 steps): 24 s on 16 vCPUs (AMD EPYC).", "r²SCAN single point with band energies (10 atoms, 256 k-points, bands at 102 k-points): 14 s on 16 vCPUs (AMD EPYC).", "Together these used 19 vCPU-minutes."]}}